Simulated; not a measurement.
{"film": "amorphous In–Ga–Zn oxide (In:Ga:Zn = 5:1:6)", "defect": "one F in place of an O", "series": "F atoms in place of O in amorphous In–Ga–Zn oxide (In:Ga:Zn = 5:1:6), from site to site", "method": "Plane-wave PAW DFT in our DFT code, at the one k-point (¼, ¼, ¼) and at the film's own fixed lattice. r²SCAN found the structures, with the middle of a smooth cutoff at 330 eV in the searches and then at 540 eV. HSE06, DD-PBE0 and HISS are single points at those structures, at 510 eV. DD-PBE0 has 1/ε∞ = 0.256 of exact exchange, by the film's calculated ε∞, and HISS is a double range-separated hybrid. An even number of electrons was relaxed without spin, and then tested for a lower magnetic state in r²SCAN, but not in the hybrids. \"HSE06, relaxed\" is no single point, but has each structure converged again in HSE06. At each charge DFT relaxed starting structures about the site. Where a first round of those gave a form of the wanted sort, with an even number of electrons, a learned potential proposed more. The lowest form of that sort was taken, which needn't be the lowest in the cell. Where hops were searched, it then settled, step by step, into any lower minimum that it reaches with its charge kept, either over less than 0.2 eV or, if that minimum is no hop away, by a way no higher than its lowest hop. The film wasn't annealed about it. At +1 it's the ion F⁻ at the chosen O's site, or within 2.5 Å of it. At −1, r²SCAN searched for a form that traps two further electrons on metals, of which one lies within 4.2 Å of that site or of the ion. Where there is none, or the level (+1/−1) lies over the conduction edge, it's a shallow donor as far as this search shows, and any such trap is at most metastable. Its starts had the ion at or beside its site, so that form and level are for an ion that has had no time to diffuse away. Parting into a neutral vacancy and a distant ion is often lower, and is estimated apart, where both were calculated. That adds the vacancy's formation energy to that of the added ion that is its cell's lowest in r²SCAN, with no interaction or barrier. Charge 0 wasn't searched, since all three traps of one electron that we tested gave it to the band in a larger cell. A formation energy has the Fermi level at the same method's conduction edge, counts F from ½F₂ and O from ½O₂ at rest, and has Kumagai and Oba's correction for a charge's images. A level (q/q′) is the Fermi level at which those charges' lowest forms tie. Unless they say otherwise, levels are counted from the same method's conduction edge in the perfect cell, with its atoms at rest, so a positive one is in the band. The valence edge is that cell's highest filled level, and a level under it means that the holes would rather be in the band. Two charges' forms may lie at different places, and what is calculated from both then includes the energy of that move. The edges are from a 2×2×2 mesh through Γ. Electrons that spread over more than a quarter of the atoms are the band's, and give no value. Atoms' charges and spins, lengths and harmonic wavenumbers are r²SCAN's, the last with all but the defect's own atoms held. A free energy adds the ideal gases, those atoms' modes and an O₂'s spin states, less the chosen O's three modes for each O of the film that those atoms include or replace, and no other change in the film's vibrations or edges. To see whether the glass itself had relaxed, each of r²SCAN's forms was undone and relaxed, which can miss a gain. A form one hop away wasn't, and may include one. It's the end of a hop that was recorded, and others may end lower. In, Ga and Zn count as bonded to O, F or N within 2.65, 2.35 and 2.5 Å, and to Cl within 0.35 more. Two anions are bonded within 2.1 Å, or 2.3 with Cl. A metal's count of O leaves out an added O₂. Its bond to O is broken or made if it passes that length by 0.15 Å on both sides. Coordinates are in Å from the middle of the defect's anions, or from the O that has most of a lone hole, as are a form's distances to the chosen site and to other forms. The film's change leaves out any atom that is added or taken out, with its bonds.", "film's_making": "The film is modelled by 7 cubic, periodic and stoichiometric cells of 162 atoms, with no surface and no hydrogen of their own. A learned potential cooled each from a melt, at 10 K/ps from 1,900 to 700 K, at no pressure. 1 more of this film's cells was dropped for beginning to crystallise. r²SCAN relaxed the cells to zero pressure, though a cube keeps a shear stress of about 1 GPa, and aged them: it put a vacancy (neutral, and +2) or a proton at each O, or a hydride beside each metal atom, relaxed, undid that and relaxed again, and kept any form that was over 0.04 eV lower with no O–O or metal–metal bond. A wider search can still find lower ones. A sputtered or ALD film isn't made so, and its structure may differ.", "known_errors": "At 30 sites of ten such defects in three compositions, r²SCAN's search was repeated with up to twice the starts and other random shakes. Of their 55 forms, 51 kept their energy within 0.05 eV. The other four differed by 0.3 to 0.5 eV (20 to 35% of r²SCAN's mean gap), two each way, so a search can miss a lower form. The two that fell were among the five traps beside F or Cl, so the level (+1/−1) may well be too high, there by 0.15 eV. In cells four times as large, relaxed again in r²SCAN at the lower cutoff and with no new search, 55 formation energies moved by 0.13 eV, and 39 levels by 0.12 (root mean squares; both about 9% of that gap). Those of charged added O, of two holes and of two trapped electrons moved by up to 0.5. At the same structures, 16 r²SCAN levels differed in VASP by 0.04 eV, and 47 formation energies by 0.08 (root mean squares; 3 and 6% of that gap). From each method's conduction edge, 27 two-electron levels of added O, and of N, F or Cl in an O's place, lay on average 0.60 eV higher in r²SCAN than in the RPA with G₀W₀'s edge, and 0.42 higher in HSE06 (20 and 14% of G₀W₀'s gap). DD-PBE0's and HISS's differed from the RPA's by 2 and 4% of it (root mean squares).", "lab_check": "No energy or level of this defect in an amorphous film was compared with a measurement, so those and their trends with composition are unchecked. In crystals, the enthalpies of making ZnF₂ and GaF₃ from their metals' oxides and F₂, with O₂ given off, were compared with measured ones, at 298 K and with r²SCAN's harmonic modes. HSE06's were 2.5% off (0.05 eV for each F; a root mean square), within our bar of 0.2 eV, r²SCAN's and DD-PBE0's 3%, and HISS's 6%. In crystalline In₂O₃ and ZnO, r²SCAN's search found no form that traps further electrons. That agrees with measured films of In₂O₃ and (Mg,Zn)O, in which F is a shallow donor, though most of their F gives no carrier. HSE06's gap of amorphous InGaZnO₄ is 21% under measured ones, and DD-PBE0's and HISS's are 8 to 9% over.", "cell": {"atoms": "In30 Ga6 Zn36 O90", "side_Å": 12.75, "film's_density_g/cm³": 6.14}, "site": "cell 4, site 151 (In2Ga), an O that was chosen at random, apart from its cell's others", "that_O_in_the_perfect_film": {"its_metals_(and_how_many_O_each_has)": "Ga at 1.84 Å (4 O), In at 2.06 Å (4 O), In at 2.16 Å (6 O)", "Bader_charge_e": -1.31, "electron's_potential_energy_over_the_mean_at_O_eV": -0.32, "atoms_within_3.5_Å_of_it_xyz": "O 0.00 0.00 0.00; Ga 1.58 -0.49 -0.79; In -0.17 -0.81 1.88; In -0.30 1.76 -1.22; O 2.05 1.35 -1.03; O 1.06 -1.47 -2.23; O -0.18 1.03 2.90; O -2.27 0.81 -1.93; O -1.33 2.85 0.16; O 2.96 -1.14 0.17; O -0.03 -3.22 0.57; Zn -0.60 2.61 1.90; O -2.04 -1.62 2.09; Zn 0.02 -3.11 -1.42"}, "cell's_gap_eV": {"r²SCAN": 1.13, "HSE06": 2.22, "DD-PBE0": 2.97, "HISS": 3.11, "HSE06, relaxed": 2.28}, "calculated_static_permittivity_in_the_correction": 13.6, "charges": [{"charge": "+1", "starting_structures": "33", "it_is": "a fluoride ion", "its_anions": [{"atom": "F", "its_metals_(and_how_many_O_each_has)": "Ga at 1.86 Å (3 O), In at 2.11 Å (4 O)", "Bader_charge_e": -0.77}], "from_the_chosen_site_Å": 0.26, "film's_change": {"furthest_move": "Zn by 1.86 Å", "move_over_0.5_Å": "2 Zn, 1 In and 2 O", "bonds_broken": "2 In–O and 4 Zn–O", "bonds_made": "1 In–O and 3 Zn–O"}, "atoms_within_3.5_Å_xyz": "F 0.00 0.00 0.00; Ga 1.61 -0.20 -0.91; In -0.08 -0.74 1.98; O 2.10 1.56 -1.02; O 1.08 -1.32 -2.25; O 0.03 -2.83 0.69; O 2.93 -0.83 0.18; O -0.10 1.21 2.81; O -1.40 2.77 0.14; O -2.01 -1.37 2.12; Zn 0.10 -2.94 -1.36; O -2.33 1.08 -2.08; Zn -0.49 2.80 1.77; Zn -2.04 -2.66 0.55; Zn -2.22 -0.88 -2.42; O -1.81 -2.52 -1.44", "its_own_atoms'_wavenumbers_cm⁻¹": [483, 320, 170], "formation_energy_eV": {"r²SCAN": -1.38, "HSE06": -1.13, "DD-PBE0": -0.8, "HISS": -0.64, "HSE06, relaxed": -1.11}, "of_which_the_images'_correction_in_r²SCAN_eV": 0.08, "to_add_for_a_free_energy_eV": {"against": "1 bar of F₂ and 0.2 bar of O₂", "100 °C": -0.06}}, {"charge": "−1", "starting_structures": "44, of which 29 shared their charge with a band, or had no bond to hold it", "it_is": "a fluoride ion, with two electrons trapped near it", "its_anions": [{"atom": "F", "its_metals_(and_how_many_O_each_has)": "Ga at 1.99 Å (3 O), Zn at 2.10 Å (4 O)", "Bader_charge_e": -0.81}], "trapped_electrons": {"of_the_highest_filled_level": "In with 3 O has 20% (and gains 0.62 e), Ga with 3 O has 15% (and gains 0.34 e)", "closest_of_those_metals": "In–Ga at 2.63 Å, against 3.22 in the perfect film"}, "from_the_chosen_site_Å": 1.33, "film's_change": {"furthest_move": "Zn by 1.75 Å", "move_over_0.5_Å": "1 Zn, 1 In and 2 O", "bonds_broken": "1 In–O and 3 Zn–O", "bonds_made": "1 In–O and 2 Zn–O"}, "atoms_within_3.5_Å_xyz": "F 0.00 0.00 0.00; Ga 1.85 -0.46 0.57; Zn -1.54 -0.98 -1.04; O -2.03 1.07 -1.08; O 1.76 -1.64 -0.97; In -0.33 2.69 -0.58; Zn 1.27 -0.16 -2.51; O 2.52 1.29 0.19; O 0.68 1.76 -2.13; O -0.87 2.53 1.36; In 0.62 -0.69 2.87; O -1.25 -2.75 -0.24; O -0.66 -0.75 -2.89; Zn 0.69 -3.21 -0.25; Ga -3.27 0.88 0.30; O -3.16 -0.78 1.09", "its_own_atoms'_wavenumbers_cm⁻¹": [372, 220, 152], "trapped_electrons'_Kohn–Sham_level_from_the_conduction_edge_eV": {"r²SCAN": -0.03, "HSE06": -0.56, "DD-PBE0": -1.24, "HISS": -1.01, "HSE06, relaxed": -0.68}, "formation_energy_eV": {"r²SCAN": 0.76, "HSE06": 0.74, "DD-PBE0": 0.43, "HISS": 0.82, "HSE06, relaxed": 0.69}, "of_which_the_images'_correction_in_r²SCAN_eV": 0.1, "to_add_for_a_free_energy_eV": {"against": "1 bar of F₂ and 0.2 bar of O₂"}}], "between_the_charges'_forms_in_r²SCAN_Å": {"+1 and −1": 1.3}, "levels_from_the_conduction_edge_eV": {"(+1/−1)": {"r²SCAN": 1.07, "HSE06": 0.93, "DD-PBE0": 0.62, "HISS": 0.73, "HSE06, relaxed": 0.9}}, "stablest_of_these_charges_at_the_conduction_edge,_before_any_hop": {"r²SCAN": "+1", "HSE06": "+1", "DD-PBE0": "+1", "HISS": "+1", "HSE06, relaxed": "+1"}, "those_methods_agree_on_it": true, "formation_energy_of_this_site's_bare_vacancy,_before_any_settling_elsewhere,_by_charge_eV": {"+2": {"r²SCAN": 3.01, "HSE06": 3.33, "DD-PBE0": 4.01, "HISS": 4.53, "HSE06, relaxed": 3.39}, "0": {"r²SCAN": 2.8, "HSE06": 2.61, "DD-PBE0": 2.63, "HISS": 3.06, "HSE06, relaxed": 2.61}}, "energy_of_filling_it_from_½F₂,_with_electrons_at_the_conduction_edge_eV": {"from charge 0 to +1": {"r²SCAN": -4.18, "HSE06": -3.75, "DD-PBE0": -3.44, "HISS": -3.7, "HSE06, relaxed": -3.72}, "from charge +2 to +1": {"r²SCAN": -4.39, "HSE06": -4.46, "DD-PBE0": -4.82, "HISS": -5.17, "HSE06, relaxed": -4.51}}, "if_it_parts_into_that_vacancy_and_a_distant_ion": {"added_ions_compared_in_this_cell": 2, "formation_energy_of_the_lowest_at_−1_eV": {"r²SCAN": -3.16, "HSE06": -3.11, "DD-PBE0": -3.45, "HISS": -3.72, "HSE06, relaxed": -3.13}, "its_sum_with_the_neutral_vacancy's_eV": {"r²SCAN": -0.36, "HSE06": -0.49, "DD-PBE0": -0.82, "HISS": -0.66, "HSE06, relaxed": -0.53}, "that_sum_over_the_searched_form_at_−1_eV": {"r²SCAN": -1.12, "HSE06": -1.23, "DD-PBE0": -1.25, "HISS": -1.48, "HSE06, relaxed": -1.22}, "level_(+1/−1)_with_that_sum,_from_the_conduction_edge_eV": {"r²SCAN": 0.51, "HSE06": 0.32, "DD-PBE0": -0.01, "HISS": -0.01, "HSE06, relaxed": 0.29}}, "notes": ["At charge +1, this is the form into which it settled while its hops were searched, 0.17 eV under the first search's lowest in r²SCAN. ", "At charge +1, the film doesn't go back once the defect is undone, but in r²SCAN stays 0.18 eV over where it began.", "At charge −1, in r²SCAN, the highest filled level lies over the conduction edge or within 0.3 eV of it, so in a larger cell the band may take its electrons.", "At charge −1, the film doesn't go back once the defect is undone, but in r²SCAN stays 0.35 eV over where it began.", "In r²SCAN, HSE06, DD-PBE0, HISS and relaxed HSE06 it's a shallow donor here, unless the ion can leave its site behind, and this form at −1 is at most metastable."], "note_on_the_runs": "A run of rough relaxations has up to four, with the time of all and the steps of the longest.", "run_times": ["rough r²SCAN relaxations of a search, in our DFT code, 45 runs (162 atoms): 73 to 1,935 s each on 4 vCPUs (AMD EPYC, Intel Xeon).", "relaxations with a learned potential, and not DFT (162 atoms): 6 s on one shared H100.", "r²SCAN relaxation and single point, in our DFT code, 6 runs (162 atoms): 185 to 384 s each on 8 vCPUs (AMD EPYC, Intel Xeon).", "single points in HSE06, DD-PBE0, HISS, with the search for lower states, in our DFT code, 3 runs (162 atoms): 43 to 54 s each on one H100.", "HSE06 relaxation and single point, in our DFT code, 3 runs (162 atoms): 23 to 28 s each on one H100.", "r²SCAN force constants by finite differences, in our DFT code, 4 runs (162 atoms): 152 to 486 s each on 8 vCPUs (AMD EPYC, Intel Xeon).", "the molecule F₂ in each method, with its modes, in our DFT code (2 atoms): 209 s on 8 vCPUs (AMD EPYC 9755).", "the molecule O₂ in each method, in our DFT code (2 atoms): 66 s on one H200.", "rough r²SCAN relaxations of a search, in our DFT code (162 atoms): 12 s on one H200.", "r²SCAN relaxation and single point, in our DFT code (162 atoms): 12 s on one H200.", "single points in HSE06, DD-PBE0, HISS, with the search for lower states, in our DFT code (162 atoms): 39 s on one H200.", "HSE06 relaxation and single point, in our DFT code (162 atoms): 19 s on one H200.", "single points in r²SCAN, HSE06, DD-PBE0, HISS, with the search for lower states, in our DFT code (162 atoms): 144 s on one H200.", "single points in HSE06, with the search for lower states, in our DFT code (162 atoms): 42 s on one H200."]}